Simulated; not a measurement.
{"formula": "Eu2In", "space_group": "Pnma", "property": "Mössbauer parameters", "of": {"nucleus": "151Eu"}, "method": {"name": "r²SCAN", "program": "dft", "known_error": "In our tests its isomer shifts missed 26 measured ones by 1.3 mm/s on average, of a range of 14."}, "notes": ["The parameters are for atoms at rest. Velocities are for the γ ray of 21.54 keV. The coupling is eQVzz, for the ground level's tabulated quadrupole moment Q of +903 mb (Stone, IAEA, INDC(NDS)-0833, 2021). A site's number counts its element's sites in the structure's order.", "The isomer shift is against EuF₃, from the density at the nucleus by a straight line that is fitted to the measured shifts of 26 sites. It spreads the shifts of Eu(II) about half as widely again as they are measured. For Eu(III) it has held only in oxides and a fluoride. Beside Cl and Br, r²SCAN left that ion partly divalent, and its shift 4 mm/s too low. We haven't compared this nucleus's calculated couplings with measured ones.", "Spin–orbit coupling is left out, which can move the gradients at and beside Eu and In. In our tests it moved some heavy elements' by next to nothing, and Bi's in Bi₂Se₃ by over half.", "The gradients are those of the magnetic state, whose order, uneven filling of the orbitals or slight distortion can give a site a gradient or an asymmetry that the structure's symmetry forbids.", "In a metal, Eu that is really trivalent or of intermediate valence can come out too nearly divalent, with a shift that is several mm/s too low.", "The remaining notes are on the crystal's structure and ground state.", "r²SCAN puts Eu's filled 4f levels too high, which narrows the gap of a compound of divalent Eu or closes it, and its volume can be 5% too small.", "r²SCAN can choose the wrong magnetic order in a metal."], "caution": "The crystal's structure or ground state is in some doubt; see the notes after the results.", "values": {"sites": {"Eu1": {"isomer_shift_mm_per_s": -7.2, "quadrupole_coupling_mm_per_s": 5.5, "Vzz_1e21_V_per_m2": 4.38, "asymmetry": 0.01, "Vzz_axis": "at 38° to its shortest bond (to In)"}, "Eu2": {"isomer_shift_mm_per_s": -7.1, "quadrupole_coupling_mm_per_s": -2.65, "Vzz_1e21_V_per_m2": -2.1, "asymmetry": 0.58, "Vzz_axis": "along c (towards a neighbouring In)"}}, "mean_isomer_shift_mm_per_s": -7.2}, "structure": {"cell": {"a": 7.241, "b": 5.487, "c": 10.211}, "sites": [["Eu", "4c", 0.0239, 0.25, 0.2067], ["Eu", "4c", 0.1886, 0.25, 0.577], ["In", "4c", 0.2263, 0.25, 0.9004]], "relaxed_in": "r²SCAN", "starting_structure": "a measured one from the Crystallography Open Database"}, "ground_state": {"method": "r²SCAN", "program": "dft", "energy_above_hull_meV_per_atom": 0, "magnetic_order": "antiferromagnetic"}, "notes_on_the_results": {"notes": ["No hyperfine field is given, since in our tests at Eu and Gd its contact part was 3 to 8 times the whole measured field.", "The remaining notes are on the crystal's structure and ground state.", "Its volume ends 5% smaller than in the measured structure from which it began, which is beyond the usual error."]}, "run_times": {"this_property": ["r²SCAN single point with electric field gradients, 2 runs (12 atoms, spin-polarised): 2.5 min (224 k-points) and 3.4 min (490 k-points) on 16 vCPUs (AMD EPYC)."]}}